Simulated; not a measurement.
{"formula": "Sr2AuGaP", "space_group": "P2_1/m", "property": "orbital make-up of the electronic states", "method": {"name": "r²SCAN+rVV10, with Löwdin's projections of the states", "program": "our DFT code", "known_error": "In our tests on 61 crystals, our DFT code and VASP agreed within 0.05 eV on a centre and 1 point on a share nine times in ten, but another choice of orbitals often changes a share by 10 to 60% of itself, and typically moves a centre by 0.1 eV, or by 0.3 for an early metal's d and 0.7 for a metal's p."}, "notes": ["Our DFT code projects the states on free atoms' orbitals, made orthogonal by Löwdin's method, and our own script averages over energy, so counts and shares are approximate.", "A shell's centre is the mean energy of the middle 80% of its filled states, over all its element's atoms, and its marks are the means around their 10% and 90% points. Its count includes its share of the bonds, so a formally empty shell has one too.", "Energies are from the Fermi level, and states are counted down to −12 eV, or −17 for Ga 4s, Ga 4p and P 3p. A shell may have gaps between its marks, so its centre is a mean and needn't be a level. Weight in a distant band can pull a mark far out, and the centre too.", "Densities of states are of both spins, and are converged to about 5%, except beside narrow peaks and in dips. Those at the Fermi level are averaged over about 0.1 eV, so beside a steep edge they take in its tail.", "The rest of the states lies in shells that aren't named, such as most elements' outer s, or in no orbital, as between the atoms. Most metals' empty p shells aren't projected on, so their neighbours' counts and shares take in part of that weight.", "The empty d shell of Sr is projected on for the shares, and not for the counts.", "The d shell of Sr is wide enough to take in part of the neighbours' states, so its weight at the Fermi level can be too high.", "These states are calculated without spin–orbit coupling, which would split Au 5d."], "structure": {"cell": {"a": 6.375, "b": 4.7, "c": 8.999, "beta": 97.86}, "sites": [["Sr", "2e", 0.1533, 0.25, 0.3497], ["Sr", "2e", 0.2482, 0.25, 0.9209], ["Au", "2e", 0.6762, 0.25, 0.379], ["Ga", "2e", 0.4781, 0.25, 0.6343], ["P", "2e", 0.7452, 0.25, 0.8551]], "relaxed_in": "r²SCAN+rVV10", "starting_structure": "a calculated one from the Alexandria database"}, "values": {"filled_shells": {"Au 5d": {"electrons_per_atom": 9.7, "centre_eV": -5.15, "lower_mark_eV": -5.9, "upper_mark_eV": -4.4}, "Ga 4s": {"electrons_per_atom": 1.4, "centre_eV": -6.72, "lower_mark_eV": -10.5, "upper_mark_eV": -1.8}, "Ga 4p": {"electrons_per_atom": 2.6, "centre_eV": null, "lower_mark_eV": null, "upper_mark_eV": -0.6}, "P 3p": {"electrons_per_atom": 4.6, "centre_eV": -2.69, "lower_mark_eV": -4.4, "upper_mark_eV": -1.9}}, "states_at_the_fermi_level_per_eV_per_atom": 0.34, "mean_states_per_eV_per_atom_in_ranges_from_the_fermi_level": {"−1.5 to 0 eV": 0.22, "−0.3 to 0 eV": 0.26, "0 to 0.3 eV": 0.45, "0 to 1.5 eV": 0.49}, "shares_at_the_fermi_level_percent": {"Sr 4d": 39, "Ga 4p": 19, "P 3p": 12, "Ga 4s": 7, "Au 5d": 4, "the rest": 20}, "states_at_the_fermi_level_per_eV_per_atom_of_its_element": {"Sr 4d": 0.33, "Au 5d": 0.059, "Ga 4s": 0.11, "Ga 4p": 0.32, "P 3p": 0.2}}, "ground_state": {"method": "r²SCAN+rVV10", "program": "our DFT code", "energy_above_hull_meV_per_atom": 87, "magnetic_order": "none"}, "notes_on_the_results": {"notes": ["Part of Ga 4p lies far down, among the s bands, which pull its lower mark down to −7.9 eV, and can pull its centre too, which comes out at −3.44 eV, so neither is given as a value.", "Within 1.5 eV of the Fermi level the density of states, per eV and atom and averaged over about 0.1 eV, is highest (0.69) at +0.40 eV. Within 1.5 eV of the Fermi level it is lowest (0.15) at −1.20 eV."]}, "run_times": {"this_property": ["Our DFT code, r²SCAN+rVV10 single point with density of states, 2 runs (10 atoms, 192 k-points, 1,232-point k-mesh for the density of states): 62 to 66 s each on 16 vCPUs (Intel Xeon).", "Of these, the runs added for the analysis of the shells (methods run: r²SCAN+rVV10) used 17 vCPU-minutes.", "Of these, the runs added for the analysis of the Fermi level (methods run: r²SCAN+rVV10) used 18 vCPU-minutes.", "A calculation may also rest on runs that weren't added for it."]}}